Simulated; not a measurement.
{"formula": "IrBr3", "space_group": "C2/m", "property": "orbital make-up of the electronic states", "method": {"name": "r²SCAN+rVV10, with Löwdin's projections of the states", "program": "our DFT code", "known_error": "In our tests on 61 crystals, our DFT code and VASP agreed within 0.05 eV on a centre and 1 point on a share nine times in ten, but another choice of orbitals often changes a share by 10 to 60% of itself, and typically moves a centre by 0.1 eV, or by 0.3 for an early metal's d and 0.7 for a metal's p."}, "notes": ["Our DFT code projects the states on free atoms' orbitals, made orthogonal by Löwdin's method, and our own script averages over energy, so counts and shares are approximate.", "A shell's centre is the mean energy of the middle 80% of its filled states, over all its element's atoms, and its marks are the means around their 10% and 90% points. Its count includes its share of the bonds, so a formally empty shell has one too.", "Energies are from the valence-band top, and states are counted down to −12 eV, or −17 for Br 4p. A shell may have gaps between its marks, so its centre is a mean and needn't be a level. Weight in a distant band can pull a mark far out, and the centre too.", "The shares of the highest filled and the lowest empty state are means over any states that are degenerate with them. Those within 0.3 eV can differ, since a flatter band nearby can outweigh that state.", "The rest of the states lies in shells that aren't named, such as most elements' outer s, or in no orbital, as between the atoms. Most metals' empty p shells aren't projected on, so their neighbours' counts and shares take in part of that weight.", "These states are calculated without spin–orbit coupling, which would split Br 4p and Ir 5d.", "The remaining notes are on the crystal's structure and ground state.", "In our tests on compounds of Rh, Ir, Pd, Pt or Au with oxygen or a halogen, the gap in r²SCAN+rVV10 was typically 30 to 50% narrower than HSE06's, which may itself be too wide."], "values": {"filled_shells": {"Ir 5d": {"electrons_per_atom": 7.6, "centre_eV": -2.42, "lower_mark_eV": -5.2, "upper_mark_eV": -0.4}, "Br 4p": {"electrons_per_atom": 5.2, "centre_eV": -3.41, "lower_mark_eV": -5.6, "upper_mark_eV": -0.9}}, "shares_within_0.3_eV_of_the_valence_band_top_percent": {"Ir 5d": 53, "Br 4p": 46, "the rest": 1}, "shares_within_0.3_eV_of_the_conduction_band_bottom_percent": {"Ir 5d": 52, "Br 4p": 41, "the rest": 7}, "shares_of_the_highest_filled_state_percent": {"Br 4p": 51, "Ir 5d": 49, "the rest": 1}, "shares_of_the_lowest_empty_state_percent": {"Ir 5d": 56, "Br 4p": 35, "the rest": 8}}, "structure": {"cell": {"a": 6.35, "b": 11.003, "c": 6.318, "beta": 108.43}, "sites": [["Ir", "4g", 0, 0.1666, 0], ["Br", "4i", 0.2229, 0, 0.2334], ["Br", "8j", 0.2473, 0.3252, 0.2315]], "relaxed_in": "r²SCAN+rVV10", "starting_structure": "a calculated one from the Materials Project"}, "ground_state": {"method": "r²SCAN+rVV10", "program": "our DFT code", "energy_above_hull_meV_per_atom": 0, "magnetic_order": "none"}, "run_times": {"this_property": ["Our DFT code, r²SCAN+rVV10 single point with density of states (8 atoms, 5×5×5 k-mesh, 1,210-point k-mesh for the density of states): 19 s on 16 vCPUs (AMD EPYC)."]}}